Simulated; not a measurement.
{"formula": "Mg30FeCrO32", "space_group": "Pmmm", "property": "magnetic ground state among collinear orders", "method": {"name": "r²SCAN+U (U = 2.5 eV on Fe and 1 eV on Cr)", "program": "dft", "known_error": "On oxides and halides with a U in our tests, it told rightly whether a magnet has a net moment or is an antiferromagnet in 158 of 184, missed measured ordered moments by 0.3 μB on average, and gave an order to 10 of 11 that really have none. Its competing phases and elements may have used any of our builds. Put on one zero, their energies agreed within 0.13 meV per atom in nine of ten, but about one magnetic run in fifty ended in another state."}, "notes": ["The moments are spins alone, and a site's is that within a sphere whose radius is about 0.4 of its atom's shortest bond.", "A label such as O7 counts that element's sites, in the structure's order.", "In our tests on oxides, the gap in r²SCAN with a U missed measured ones by 0.5 eV on average, and was about as often too wide as too narrow.", "With a U, an order of the d orbitals can distort a crystal far more than it really does."], "caution": "Some of these results are doubtful; see the notes after them.", "values": {"magnetic_order": "ferrimagnetic", "kind_of_order_is_decided_in_this_method": true, "net_moment_μB_per_formula_unit": 0.0, "site_moments_μB": {"Fe": 3.42, "Cr": -3.14, "O7": 0.03, "O3": 0.05, "O12": 0.03, "O10": -0.04}, "list_of_orders": [{"order": "spins opposed in all of the Cr–Fe pairs at 5.96 Å and all of the Fe–Fe pairs at 8.44 Å", "energy_meV_per_magnetic_atom": -1.5}, {"order": "the ground state's order (spins opposed in all of the Cr–Fe pairs at 5.96 Å and none of the Fe–Fe pairs at 8.44 Å)", "energy_meV_per_magnetic_atom": -1.5}, {"order": "spins opposed in half of the Cr–Fe pairs at 5.96 Å and none of the Fe–Fe pairs at 8.44 Å", "energy_meV_per_magnetic_atom": -0.7}, {"order": "parallel spins", "energy_meV_per_magnetic_atom": 0}]}, "structure": {"cell": {"a": 8.384, "b": 8.439, "c": 8.48}, "sites": [["Mg", "1a", 0, 0, 0], ["Mg", "1b", 0.5, 0, 0], ["Mg", "1c", 0, 0, 0.5], ["Mg", "1d", 0.5, 0, 0.5], ["Mg", "1e", 0, 0.5, 0], ["Mg", "1h", 0.5, 0.5, 0.5], ["Mg", "4u", 0, 0.25, 0.2485], ["Mg", "4v", 0.5, 0.2504, 0.2498], ["Mg", "4w", 0.2501, 0, 0.25], ["Mg", "4x", 0.2492, 0.5, 0.2493], ["Mg", "4y", 0.2501, 0.2484, 0], ["Mg", "4z", 0.2501, 0.2485, 0.5], ["Fe", "1f", 0.5, 0.5, 0], ["Cr", "1g", 0, 0.5, 0.5], ["O", "2i", 0.2495, 0, 0], ["O", "2j", 0.2505, 0, 0.5], ["O", "2k", 0.2523, 0.5, 0], ["O", "2l", 0.2466, 0.5, 0.5], ["O", "2m", 0, 0.2482, 0], ["O", "2n", 0, 0.2448, 0.5], ["O", "2o", 0.5, 0.243, 0], ["O", "2p", 0.5, 0.2501, 0.5], ["O", "2q", 0, 0, 0.2497], ["O", "2r", 0, 0.5, 0.2364], ["O", "2s", 0.5, 0, 0.2511], ["O", "2t", 0.5, 0.5, 0.258], ["O", "8A", 0.25, 0.2505, 0.2501]], "relaxed_in": "r²SCAN+U (U = 2.5 eV on Fe and 1 eV on Cr)", "starting_structure": "a calculated one from the Materials Project"}, "ground_state": {"method": "r²SCAN+U", "program": "dft", "energy_above_hull_meV_per_atom": 30}, "notes_on_the_results": {"notes": ["By their coarse meshes of k-points, the list's energies can be several meV off.", "The crystal's relaxation began in space group P4/mmm with 64 atoms in the primitive cell, and didn't keep that symmetry.", "The lowest calculated mixture of competing phases rests on the fitted energy of Fe, with which that metal's compounds are usually off by 0.1 eV for each of its atoms, and seldom by over 0.3. Alloys and other metal-rich compounds of Fe are left out in r²SCAN+U, and one of them might lower the mixture.", "Spins are opposed in all of the Cr–Fe pairs at 5.96 Å and in none of the Cr–Cr pairs at 8.38 Å.", "This is the lowest state found from six collinear starts. The list's distances and energies, per Fe or Cr atom, are from rougher runs with fewer k-points, on the structure relaxed from parallel spins. With the full k-points, and relaxed only where that promised a gain, this state lies 1.5 meV per Fe or Cr atom below parallel spins. Relaxing this order promised next to no gain, so its structure is the one to which the parallel start relaxed. The list leaves out further states, from −0.7 up.", "The electrons with a U may settle in several states, and this is the lowest that a search found in this cell. The orbitals with a U have less symmetry than the starting structure, and the atoms were free to follow. A run that starts from free atoms' orbitals, with high parallel spins, ends instead in a metal. That lies 13 meV per atom above the lowest state that a search of the orbitals finds, with both on a starting guess that a learned potential had relaxed and DFT hadn't."]}}